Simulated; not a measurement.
{"formula": "YbIn3", "space_group": "Pm-3m", "property": "optical response and colour of a metal", "method": {"name": "r²SCAN", "program": "dft", "known_error": "In our tests on 21 metals, its reflectance near 633 nm missed the measured one by 4 percentage points in the median, but by 19 to 28 in copper, TiN and AuAl₂, and in an earlier test by 38 in VN."}, "notes": ["The spectrum is that of independent particles, without local fields or spin–orbit coupling. The free electrons' damping isn't calculated, but taken as 0.1 eV. The transitions between bands are smeared by 0.1 eV, and their lifetimes, which would smooth peaks and dips, are left out.", "A reflectance is a flat surface's at normal incidence, and the colour is that of its mirror reflection in daylight. They and ε are means over polarisations. The film is free-standing and has that mean ε, and the sunlight is AM1.5G. The sphere is far smaller than the wavelength, and a value for a range is a mean over photon energy.", "Correlation, which makes the electrons of a narrow f band heavier, is left out, so the real plasma energies are probably lower. r²SCAN misplaces the f levels of Yb, so the transitions from or to them are unreliable.", "The lowest plasmon is taken as the first energy at which ε₁ rises through zero with an ε₂ under 2, or under 5 if that zero is sharp. The strongest peak of energy loss can lie far higher. Over 8 eV ε₁ often grazes zero, so the plasmon can be many eV wide, and another zero could have counted. Its energy hasn't been tested against measurement.", "The remaining notes are on the crystal's structure and ground state.", "r²SCAN binds trivalent Yb too weakly, by about 0.6 eV for each Yb atom beyond its usual error, and divalent YbCl₂ by 0.4, in our tests against measurement. It also puts Yb's filled 4f levels too high, which narrows the gap of a compound of divalent Yb or closes it."], "caution": "The crystal's structure or ground state is in some doubt; see the notes after the results.", "values": {"unscreened_plasma_energy_of_free_electrons_eV": 5.42, "lowest_plasmon_eV": 12.15, "interband_onset_eV": null, "reflectance_percent": {"450 nm": 79, "550 nm": 80, "633 nm": 80, "650 nm": 80}, "permittivity_at_633_nm": {"ε1": -28, "ε2": 24}, "interband_ε2": {"0.5 eV": 75, "0.75 eV": 106, "1 eV": 74, "1.25 eV": 58, "1.5 eV": 55, "2 eV": 22, "3 eV": 6.4, "5 eV": 4.9}, "plasmonic_quality_−ε1/ε2_at_633_nm": 1.2, "colour_CIELAB": {"L*": 92, "a*": 0, "b*": 1, "C*": 1}, "sunlight_absorbed_by_an_opaque_piece_percent": 22, "daylight_through_a_10_nm_film_percent": 17, "absorption_of_a_small_sphere_in_water_um2_per_um3": {"400 to 700 nm": 9.9, "700 to 1350 nm": 2.1}, "mean_interband_ε2_from_800_to_2500_nm": 77}, "structure": {"cell": {"a": 4.605}, "sites": [["Yb", "1a", 0, 0, 0], ["In", "3c", 0, 0.5, 0.5]], "relaxed_in": "r²SCAN", "starting_structure": "a measured one from the Crystallography Open Database"}, "ground_state": {"method": "r²SCAN", "program": "dft", "energy_above_hull_meV_per_atom": 0, "magnetic_order": "none"}, "notes_on_the_results": {"notes": ["The mean ε₁ first rises through zero at 0.49 eV, but with an ε₂ of 95 that is too damped to count as a plasmon. The lowest zero that is sharp, or has little loss, is the plasmon at 12.15 eV.", "Up to 8 eV, the mean ε₂ of the transitions between bands has local peaks of 107 at 0.7 eV and 6.6 at 4.4 eV. It is already over 1 at 0.3 eV, the lowest energy that is looked at, so no onset is given. A clear window, in which it stays under 1 just above the plasmon, is looked for only where the plasmon lies under 5 eV.", "The absorption of a small sphere of it in water has no strong, clear peak between 0.5 and 5 eV, but rises to 107 μm² per μm³ by 5 eV. The sphere's plasmon needs ε₁ near −3.5 and a small ε₂.", "The remaining notes are on the crystal's structure and ground state.", "Learned potentials relaxed some other structures of this formula and put them higher, and DFT didn't calculate them, so one may still be lower.", "Spin–orbit coupling takes the ground state's density of states at the Fermi level from 0.40 to 0.54 per eV per atom."]}, "run_times": {"this_property": ["r²SCAN single point with independent-particle optics (4 atoms, 686 k-points, 33 empty bands): 85 s on 4 vCPUs (AMD EPYC)."]}}